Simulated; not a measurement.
{"series": "Wet etching of Si(GeH₃)F₂–GeH₃, with 3 further water molecules", "what_changes": "the etchant", "about": "These values are gathered from the members' own records, and the series may have further members that aren't given here. A pair of members is compared in the methods that have both. The methods disagree on it if two put it in opposite orders, each by more than any stated margin, and it's otherwise too close to tell if one is within that margin. Signs are counted likewise. A percentage is null where the mean size is within the margin. Agreement between methods doesn't show that they're right.", "quantities": [{"quantity": "the free-energy barrier at 25 °C, in kJ/mol, as the largest rise from the separate reactants, their complex or an intermediate", "methods_and_checks": ["Each cluster is a free molecule, whose name gives the bond that breaks after a dash, or as atoms 1 and 2 of its SMILES, and one step's rate isn't a film's etch rate. The functionals' values are def2-TZVPD single points by PySCF 2.15.1, in SMD water unless another continuum is named, on B3LYP-D4's structures, which a learned potential proposed, and with B3LYP-D4's vibrations. Any CCSD(T) is Psi4 1.11's DLPNO, with MP2's correction to the basis limit and ωB97M-V's solvation. The separate reactants are the cluster alone, and the etchant with its waters, each at 1 mol/L but for water, which is pure. Every method's barrier is along the path whose top is the lowest found by ωB97M-V, though it may start from a minimum beside that path, and every method's highest free energy is on that same path, which needn't be the lowest by the other methods. These calculations missed their check against measurements. ωB97M-V's barriers are 13 kJ/mol (17%) off on average for molecules in water, and order 49 of 53 clearly different pairs rightly, but its differences are about as far off as the measured ones are large. Against films' etch rates it's 27 kJ/mol (30%) off for Si, Ge and their compounds, and 44 (54%) too low for metals' oxides. It orders only 24 of 35 clear pairs of films rightly, and wrongly makes nitride faster than silica in dilute HF, and Ge slower than Si in H₂O₂.", {"for": ["OH⁻"], "about": "Water's own path also runs in such a bath, so a barrier above water's doesn't mean that this etchant slows the step."}, {"for": ["H₂O₂, as an oxidant", "HO₂⁻, as an oxidant"], "about": "In our oxidations by peroxides, ωB97M-V is on average 14 kJ/mol (about 12% of the barrier) above CCSD(T) at 100 highest saddles whose O–O is over 1.7 Å, by up to 49, but on average level with it at 292 shorter ones. So a barrier with a long O–O is probably too high, and its choice between two mechanisms with unlike O–O lengths is unreliable."}, {"for": ["H₂O₂, as an oxidant", "HO₂⁻, as an oxidant"], "about": "The products' complex is the lowest oxidised form that was found, which may lie further steps beyond the last saddle."}], "members": [{"member": "water", "note": "Associative.", "ωB97M-V": 62.0, "PBE0-D3(BJ)": 61.9, "r²SCAN-D4": 56.5, "LC-ωPBE-D3(BJ)": 77.5, "ωB97M-V in C-PCM": 78.2}, {"member": "OH⁻", "note": "Associative. Its record lists a doubt.", "ωB97M-V": 39.2, "PBE0-D3(BJ)": 43.9, "r²SCAN-D4": 37.9, "LC-ωPBE-D3(BJ)": 44.8, "ωB97M-V in C-PCM": 39.1}, {"member": "HF", "note": "Associative.", "ωB97M-V": 62.0, "PBE0-D3(BJ)": 66.1, "r²SCAN-D4": 56.3, "LC-ωPBE-D3(BJ)": 80.9, "ωB97M-V in C-PCM": 76.2}, {"member": "F⁻", "note": "Associative.", "ωB97M-V": 40.0, "PBE0-D3(BJ)": 47.6, "r²SCAN-D4": 43.4, "LC-ωPBE-D3(BJ)": 65.2, "ωB97M-V in C-PCM": 40.6}, {"member": "HF₂⁻", "note": "Associative. Its record lists a doubt.", "ωB97M-V": 42.5, "PBE0-D3(BJ)": 52.4, "r²SCAN-D4": 36.7, "LC-ωPBE-D3(BJ)": 73.4}, {"member": "H₂O₂, as an oxidant", "note": "Oxidation in several steps.", "ωB97M-V": 76.2, "PBE0-D3(BJ)": 59.1, "r²SCAN-D4": 27.6, "LC-ωPBE-D3(BJ)": 92.7, "ωB97M-V in C-PCM": 85.8}, {"member": "HO₂⁻, as an oxidant", "note": "Oxidation in several steps. Its record lists a doubt.", "ωB97M-V": 36.5, "PBE0-D3(BJ)": 40.6, "r²SCAN-D4": 34.9, "LC-ωPBE-D3(BJ)": 43.5, "ωB97M-V in C-PCM": 40.3}]}, {"quantity": "the path's highest free energy above the separate reactants at 25 °C, in kJ/mol", "methods_and_checks": ["Each cluster is a free molecule, whose name gives the bond that breaks after a dash, or as atoms 1 and 2 of its SMILES, and one step's rate isn't a film's etch rate. The functionals' values are def2-TZVPD single points by PySCF 2.15.1, in SMD water unless another continuum is named, on B3LYP-D4's structures, which a learned potential proposed, and with B3LYP-D4's vibrations. Any CCSD(T) is Psi4 1.11's DLPNO, with MP2's correction to the basis limit and ωB97M-V's solvation. The separate reactants are the cluster alone, and the etchant with its waters, each at 1 mol/L but for water, which is pure. Every method's barrier is along the path whose top is the lowest found by ωB97M-V, though it may start from a minimum beside that path, and every method's highest free energy is on that same path, which needn't be the lowest by the other methods. These calculations missed their check against measurements. ωB97M-V's barriers are 13 kJ/mol (17%) off on average for molecules in water, and order 49 of 53 clearly different pairs rightly, but its differences are about as far off as the measured ones are large. Against films' etch rates it's 27 kJ/mol (30%) off for Si, Ge and their compounds, and 44 (54%) too low for metals' oxides. It orders only 24 of 35 clear pairs of films rightly, and wrongly makes nitride faster than silica in dilute HF, and Ge slower than Si in H₂O₂.", {"for": ["OH⁻"], "about": "Water's own path also runs in such a bath, so a barrier above water's doesn't mean that this etchant slows the step."}, {"for": ["H₂O₂, as an oxidant", "HO₂⁻, as an oxidant"], "about": "In our oxidations by peroxides, ωB97M-V is on average 14 kJ/mol (about 12% of the barrier) above CCSD(T) at 100 highest saddles whose O–O is over 1.7 Å, by up to 49, but on average level with it at 292 shorter ones. So a barrier with a long O–O is probably too high, and its choice between two mechanisms with unlike O–O lengths is unreliable."}, {"for": ["H₂O₂, as an oxidant", "HO₂⁻, as an oxidant"], "about": "The products' complex is the lowest oxidised form that was found, which may lie further steps beyond the last saddle."}], "members": [{"member": "water", "ωB97M-V": 62.0, "PBE0-D3(BJ)": 61.9, "r²SCAN-D4": 56.5, "LC-ωPBE-D3(BJ)": 77.5, "ωB97M-V in C-PCM": 78.2}, {"member": "OH⁻", "ωB97M-V": 39.2, "PBE0-D3(BJ)": 43.9, "r²SCAN-D4": 37.9, "LC-ωPBE-D3(BJ)": 44.5, "ωB97M-V in C-PCM": 39.1}, {"member": "HF", "ωB97M-V": 62.0, "PBE0-D3(BJ)": 66.1, "r²SCAN-D4": 56.3, "LC-ωPBE-D3(BJ)": 80.9, "ωB97M-V in C-PCM": 76.2}, {"member": "F⁻", "ωB97M-V": 32.6, "PBE0-D3(BJ)": 47.6, "r²SCAN-D4": 37.1, "LC-ωPBE-D3(BJ)": 65.2, "ωB97M-V in C-PCM": 39.3}, {"member": "HF₂⁻", "ωB97M-V": 42.5, "PBE0-D3(BJ)": 52.4, "r²SCAN-D4": 36.7, "LC-ωPBE-D3(BJ)": 73.4}, {"member": "H₂O₂, as an oxidant", "ωB97M-V": 76.2, "PBE0-D3(BJ)": 59.1, "r²SCAN-D4": 27.6, "LC-ωPBE-D3(BJ)": 92.7, "ωB97M-V in C-PCM": 85.8}, {"member": "HO₂⁻, as an oxidant", "ωB97M-V": 36.5, "PBE0-D3(BJ)": 40.6, "r²SCAN-D4": 34.9, "LC-ωPBE-D3(BJ)": 42.6, "ωB97M-V in C-PCM": 40.3}]}, {"quantity": "the free energy of the whole reaction with the neutral reagent, between separate molecules with no explicit water at 25 °C, in kJ/mol", "methods_and_checks": ["Each cluster is a free molecule, whose name gives the bond that breaks after a dash, or as atoms 1 and 2 of its SMILES, and one step's rate isn't a film's etch rate. The functionals' values are def2-TZVPD single points by PySCF 2.15.1, in SMD water unless another continuum is named, on B3LYP-D4's structures, which a learned potential proposed, and with B3LYP-D4's vibrations. Any CCSD(T) is Psi4 1.11's DLPNO, with MP2's correction to the basis limit and ωB97M-V's solvation. The separate reactants are the cluster alone, and the etchant with its waters, each at 1 mol/L but for water, which is pure.", "Against eight measured equilibria, ωB97M-V's net reactions are 28 kJ/mol (109%) too favourable for the four in which HF replaces a borate's OH, and 6 (47%) off on average for the rest.", {"for": ["HF"], "about": "Against the NBS tables (Wagman et al., J. Phys. Chem. Ref. Data 11, Suppl. 2, 1982), ωB97M-V in SMD hydrates a lone HF 14 kJ/mol (43%) too weakly, and a water 4 kJ/mol (16%) too strongly, which by itself makes the side with HF too high."}], "members": [{"member": "water", "ωB97M-V": -113.8, "PBE0-D3(BJ)": -97.4, "r²SCAN-D4": -110.2, "LC-ωPBE-D3(BJ)": -105.5, "CCSD(T)": -110.0, "ωB97M-V in C-PCM": -119.4}, {"member": "HF", "ωB97M-V": -140.5, "PBE0-D3(BJ)": -122.6, "r²SCAN-D4": -139.1, "LC-ωPBE-D3(BJ)": -129.9, "CCSD(T)": -137.9, "ωB97M-V in C-PCM": -141.5}, {"member": "H₂O₂, as an oxidant", "ωB97M-V": -476.2, "PBE0-D3(BJ)": -454.5, "r²SCAN-D4": -466.4, "LC-ωPBE-D3(BJ)": -469.8, "CCSD(T)": -483.1, "ωB97M-V in C-PCM": -474.6}], "agreement": {"margin": 4.0, "all methods": {"on_each_member's_sign": {"agree": 3, "disagree": 0}, "on_each_pair's_order": {"agree": 3, "disagree": 0}}, "PBE0-D3(BJ) against ωB97M-V": {"on_each_member's_sign": {"agree": 3, "disagree": 0}, "on_each_pair's_order": {"agree": 3, "disagree": 0}, "mean_difference": 18.7, "mean_absolute_difference_as_percent_of_the_mean_size": 7.7, "mean_absolute_difference_in_changes_between_members_as_percent_of_their_mean_size": 1.5}, "r²SCAN-D4 against ωB97M-V": {"on_each_member's_sign": {"agree": 3, "disagree": 0}, "on_each_pair's_order": {"agree": 3, "disagree": 0}, "mean_difference": 4.93, "mean_absolute_difference_as_percent_of_the_mean_size": 2.0, "mean_absolute_difference_in_changes_between_members_as_percent_of_their_mean_size": 2.3}, "LC-ωPBE-D3(BJ) against ωB97M-V": {"on_each_member's_sign": {"agree": 3, "disagree": 0}, "on_each_pair's_order": {"agree": 3, "disagree": 0}, "mean_difference": 8.43, "mean_absolute_difference_as_percent_of_the_mean_size": 3.5, "mean_absolute_difference_in_changes_between_members_as_percent_of_their_mean_size": 1.2}, "CCSD(T) against ωB97M-V": {"on_each_member's_sign": {"agree": 3, "disagree": 0}, "on_each_pair's_order": {"agree": 3, "disagree": 0}, "mean_difference": -0.167, "mean_absolute_difference_as_percent_of_the_mean_size": 1.8, "mean_absolute_difference_in_changes_between_members_as_percent_of_their_mean_size": 3.0}, "ωB97M-V in C-PCM against ωB97M-V": {"on_each_member's_sign": {"agree": 3, "disagree": 0}, "on_each_pair's_order": {"agree": 3, "disagree": 0}, "mean_difference": -1.67, "mean_absolute_difference_as_percent_of_the_mean_size": 1.1, "mean_absolute_difference_in_changes_between_members_as_percent_of_their_mean_size": 2.0}}}]}